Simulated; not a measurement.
{"formula": "LaF3", "space_group": "P6_3cm", "property": "Raman spectrum", "method": {"name": "harmonic modes at Γ, from force constants, Born charges and Raman tensors by perturbation theory in r²SCAN, with Placzek's formula for a powder's areas at 532 nm and 300 K, off resonance", "program": "The DFT code, with our own scripts for the modes, their symmetries and their areas", "known_error": "In our tests on 40 insulators, half of 110 measured Raman lines were met within 1.4%, and nine in ten within 7%; the line of largest area was the one that is measured strongest in 8 of 10 crystals (whose spectra we took from memory), and no efficiency was set against a measured one."}, "notes": ["Strongest means of largest area. Widths aren't calculated, and a narrow line may stand taller.", "Only a few kinds of bond are examined in naming a mode's motion, so it may also stretch others.", "Stability away from Γ wasn't calculated.", "The remaining notes are on the crystal's structure and ground state.", "The gap of a halide in r²SCAN is typically 25 to 35% too narrow, by our tests."], "caution": "Some of these results are doubtful; see the notes after them.", "values": {"lines_allowed_by_symmetry": 30, "strongest_line_cm-1": 354, "strongest_line_percent_of_area": 26, "strongest_line_efficiency_1e-9_per_cm_per_sr": 27, "total_efficiency_1e-9_per_cm_per_sr": 100, "lines": [{"frequency_cm-1": 74, "symmetry": "E2", "area_percent_of_strongest": 24, "kinetic_energy_and_motion": "La 91%"}, {"frequency_cm-1": 98, "symmetry": "E1", "area_percent_of_strongest": 2, "kinetic_energy_and_motion": "La 66%, F 34%"}, {"frequency_cm-1": 102, "symmetry": "E2", "area_percent_of_strongest": "<1", "kinetic_energy_and_motion": "La 73%, F 27%"}, {"frequency_cm-1": 128, "symmetry": "E2", "area_percent_of_strongest": "<1", "kinetic_energy_and_motion": "La 54%, F 46%"}, {"frequency_cm-1": 130, "symmetry": "A1", "area_percent_of_strongest": 5, "kinetic_energy_and_motion": "F 76%, La 24%"}, {"frequency_cm-1": 133, "symmetry": "E1", "area_percent_of_strongest": 15, "kinetic_energy_and_motion": "La 61%, F 39%"}, {"frequency_cm-1": 160, "symmetry": "E1", "area_percent_of_strongest": "<1", "kinetic_energy_and_motion": "La 53%, F 47%"}, {"frequency_cm-1": 162, "symmetry": "A1", "area_percent_of_strongest": 2, "kinetic_energy_and_motion": "F 62%, La 38%"}, {"frequency_cm-1": 162, "symmetry": "E1", "area_percent_of_strongest": 4, "kinetic_energy_and_motion": "F 80%, La 20%"}, {"frequency_cm-1": 172, "symmetry": "E2", "area_percent_of_strongest": 8, "kinetic_energy_and_motion": "F 65%, La 35%"}, {"frequency_cm-1": 190, "symmetry": "E2", "area_percent_of_strongest": "<1", "kinetic_energy_and_motion": "F 88%; stretches La–F"}, {"frequency_cm-1": 193, "symmetry": "A1", "area_percent_of_strongest": "<1", "kinetic_energy_and_motion": "F 63%, La 37%; stretches La–F"}, {"frequency_cm-1": 213, "symmetry": "E2", "area_percent_of_strongest": "<1", "kinetic_energy_and_motion": "F 86%"}, {"frequency_cm-1": 225, "symmetry": "A1", "area_percent_of_strongest": 13, "kinetic_energy_and_motion": "F 92%"}, {"frequency_cm-1": 226, "symmetry": "E1", "area_percent_of_strongest": 9, "kinetic_energy_and_motion": "F 88%; stretches La–F"}, {"frequency_cm-1": 226, "symmetry": "E2", "area_percent_of_strongest": "<1", "kinetic_energy_and_motion": "F 91%; stretches La–F"}, {"frequency_cm-1": 257, "symmetry": "E1", "area_percent_of_strongest": "<1", "kinetic_energy_and_motion": "F 93%; stretches La–F"}, {"frequency_cm-1": 265, "symmetry": "A1", "area_percent_of_strongest": 1, "kinetic_energy_and_motion": "F 87%"}, {"frequency_cm-1": 285, "symmetry": "E1", "area_percent_of_strongest": 72, "kinetic_energy_and_motion": "F 95%"}, {"frequency_cm-1": 288, "symmetry": "E2", "area_percent_of_strongest": 9, "kinetic_energy_and_motion": "F 92%; stretches La–F"}, {"frequency_cm-1": 303, "symmetry": "E2", "area_percent_of_strongest": 18, "kinetic_energy_and_motion": "F 98%; stretches La–F"}, {"frequency_cm-1": 304, "symmetry": "A1", "area_percent_of_strongest": "<1", "kinetic_energy_and_motion": "F 92%"}, {"frequency_cm-1": 305, "symmetry": "E1", "area_percent_of_strongest": "<1", "kinetic_energy_and_motion": "F 98%; stretches La–F"}, {"frequency_cm-1": 339, "symmetry": "E1", "area_percent_of_strongest": "<1", "kinetic_energy_and_motion": "F 98%; stretches La–F"}, {"frequency_cm-1": 352, "symmetry": "E2", "area_percent_of_strongest": 26, "kinetic_energy_and_motion": "F 100%; stretches La–F"}, {"frequency_cm-1": 354, "symmetry": "E2", "area_percent_of_strongest": 100, "kinetic_energy_and_motion": "F 99%; stretches La–F"}, {"frequency_cm-1": 356, "symmetry": "E1", "area_percent_of_strongest": "<1", "kinetic_energy_and_motion": "F 100%; stretches La–F"}, {"frequency_cm-1": 378, "symmetry": "A1", "area_percent_of_strongest": 67, "kinetic_energy_and_motion": "F 100%; stretches La–F"}, {"frequency_cm-1": 425, "symmetry": "E2", "area_percent_of_strongest": 2, "kinetic_energy_and_motion": "F 100%; stretches La–F"}, {"frequency_cm-1": 435, "symmetry": "E1", "area_percent_of_strongest": 1, "kinetic_energy_and_motion": "F 100%; stretches La–F"}], "optical_modes_by_where_symmetry_allows_them": {"Raman": "12E2", "Raman and infrared": "7A1 + 11E1", "neither Raman nor infrared": "4A2 + 4B1 + 8B2"}, "mean_electronic_permittivity": 2.76}, "structure": {"cell": {"a": 7.179, "c": 7.348}, "sites": [["La", "6c", 0.3267, 0, 0], ["F", "2a", 0, 0, 0.0716], ["F", "4b", "1/3", "2/3", 0.4537], ["F", "6c", 0.2802, 0, 0.3312], ["F", "6c", 0.3755, 0, 0.6686]], "relaxed_in": "r²SCAN", "starting_structure": "a calculated one from the Materials Project"}, "ground_state": {"method": "r²SCAN", "program": "dft", "energy_above_hull_meV_per_atom": 0, "magnetic_order": "none"}, "notes_on_the_results": {"notes": ["The line at 285 cm⁻¹ is 72% as strong as the strongest, so the calculation's error could make them change places.", "A spectrum might not resolve the strongest and the line at 351.8 cm⁻¹. As one line, they would have an efficiency of 34.0 × 10⁻⁹ per cm and steradian, but only vibrations that symmetry makes equal count as one line here.", "For the three strongest lines, the sites with at least 15% of the kinetic energy are: F4 (43%) and F2 (27%) in the E2 line at 354 cm⁻¹; F4 (41%) and F3 (32%) in the E1 line at 285 cm⁻¹; F3 (49%) and F4 (46%) in the A1 line at 378 cm⁻¹. An element's sites are numbered in the structure's order.", "The lowest frequency is too near zero to tell whether the crystal would distort, since for such a vibration a real one under 26 cm⁻¹ can't be told from an imaginary one.", "Polar modes are given at their transverse frequencies, with only the Raman area that is scattered within about 15 cm⁻¹ of those. Their longitudinal and oblique waves scatter at other frequencies, up to 453 cm⁻¹, and are left out of the lines, the total and the shares.", "An imaginary mode, B1 at 23i cm⁻¹, isn't Raman-active, and so isn't among the lines."]}, "run_times": {"this_property": ["r²SCAN DFPT Γ-point phonons, permittivity and Born charges with their ground state (24 atoms, 48 k-points, further k-points of its own for the field's response): 70 s on 16 vCPUs (AMD EPYC).", "r²SCAN DFPT Raman tensors and χ⁽²⁾ with their ground state (24 atoms, 3×3×3 k-mesh, further k-points of its own for the field's response): 61 s on 16 vCPUs (AMD EPYC).", "Together these used 35 vCPU-minutes."]}}